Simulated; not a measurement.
{"formula": "Hf2ON2", "space_group": "P1", "property": "spin–orbit splittings at the band edges", "method": {"name": "r²SCAN with spin–orbit coupling", "program": "dft", "known_error": "In our tests on 11 semiconductors with no atom heavier than tellurium, r²SCAN's split-off energies were typically 5% under the measured ones (in Carrier and Wei, arXiv:cond-mat/0403409), while its gaps are usually too narrow, and its spin splittings have had only one test against measurement (Sakano et al., arXiv:1205.3005)."}, "notes": ["The bands, and so the gap, were made self-consistent with spin–orbit coupling, with no atom moved.", "Coordinates of k are in the reciprocal axes of the conventional cell.", "The remaining notes are on the crystal's structure and ground state.", "The gap in r²SCAN is typically 20 to 30% too narrow, by our tests."], "caution": "The crystal's structure or ground state is in some doubt; see the notes after the results.", "values": {"r²SCAN_gap_without_the_coupling_eV": 2.38, "r²SCAN_gap_with_the_coupling_eV": 2.36, "valence_top_at": "near k = (0.46, −0.5, 0.46)", "conduction_bottom_at": "Γ", "valence_spin_splitting_meV": 14, "valence_spin_splitting_coefficient_α_eV_Å": 0.14, "conduction_spin_splitting_meV": 0, "conduction_spin_splitting_coefficient_α_eV_Å": 0.07}, "structure": {"cell": {"a": 8.692, "b": 8.699, "c": 8.705, "alpha": 109.37, "beta": 109.43, "gamma": 109.49}, "sites": [["Hf", "1a", 0, 0, 0], ["Hf", "1a", 0.004, 0.5056, 0.4976], ["Hf", "1a", 0.0392, 0.2836, 0.8261], ["Hf", "1a", 0.2161, 0.2498, 0.5337], ["Hf", "1a", 0.2348, 0.5273, 0.2793], ["Hf", "1a", 0.2521, 0.0325, 0.7731], ["Hf", "1a", 0.2779, 0.8137, 0.0359], ["Hf", "1a", 0.4586, 0.7832, 0.7499], ["Hf", "1a", 0.4927, 0.5639, 0.0685], ["Hf", "1a", 0.5048, 0.0689, 0.5698], ["Hf", "1a", 0.5454, 0.28, 0.3184], ["Hf", "1a", 0.7282, 0.754, 0.5351], ["Hf", "1a", 0.7534, 0.0337, 0.285], ["Hf", "1a", 0.7649, 0.534, 0.7853], ["Hf", "1a", 0.7865, 0.3151, 0.0321], ["Hf", "1a", 0.9709, 0.7928, 0.2543], ["O", "1a", 0.2861, 0.0893, 0.0632], ["O", "1a", 0.4735, 0.4806, 0.2675], ["O", "1a", 0.4802, 0.3078, 0.5491], ["O", "1a", 0.4974, 0.8058, 0.5146], ["O", "1a", 0.5319, 0.7943, 0.0097], ["O", "1a", 0.7027, 0.5218, 0.0054], ["O", "1a", 0.7134, 0.773, 0.8], ["O", "1a", 0.9768, 0.2681, 0.5551], ["N", "1a", 0.0138, 0.2634, 0.0581], ["N", "1a", 0.021, 0.7625, 0.0194], ["N", "1a", 0.0232, 0.5809, 0.2951], ["N", "1a", 0.2077, 0.7619, 0.7576], ["N", "1a", 0.2212, 0.9895, 0.5104], ["N", "1a", 0.2483, 0.5727, 0.0514], ["N", "1a", 0.2658, 0.5002, 0.5227], ["N", "1a", 0.2999, 0.308, 0.8179], ["N", "1a", 0.51, 0.0209, 0.3167], ["N", "1a", 0.5254, 0.0635, 0.8273], ["N", "1a", 0.7385, 0.259, 0.2385], ["N", "1a", 0.7564, 0.7999, 0.3241], ["N", "1a", 0.788, 0.2998, 0.7691], ["N", "1a", 0.7916, 0.5457, 0.5559], ["N", "1a", 0.9778, 0.9974, 0.7408], ["N", "1a", 0.9888, 0.0499, 0.2514]], "relaxed_in": "r²SCAN", "starting_structure": "a calculated one from the Materials Project"}, "ground_state": {"method": "r²SCAN", "program": "dft", "energy_above_hull_meV_per_atom": 7, "magnetic_order": "none"}, "notes_on_the_results": {"notes": ["Without the coupling, neither edge is a threefold level that lies clear of the other bands, so no split-off energy is given.", "Spins at the valence edge: the band's two branches lie 14 meV apart. The edge lies 0.064 Å⁻¹ from the zone-boundary point k = (−0.5, 0.5, 0.5), where time reversal makes them meet, and 6.0 meV higher than the band there. Near that point they part by 2αk, with a linear coefficient α of 0.14 eV Å roughly along [1 1 2] and next to nothing across it. The spins keep mostly to one axis, roughly along [1 −2 −3]. Their component along it makes up 95% of their squared length, with each direction of k weighted by its splitting squared. Rashba's pattern makes up 43% of the spins' squared length, with the same weights.", "Spins at the conduction edge: the band's two branches lie within 1 meV of each other. Near Γ they part by 2αk, with a linear coefficient α of 0.07 eV Å roughly along [1 3 0], under 0.05 along [2 −1 −2], and next to nothing at right angles to both. The spins mix Rashba's pattern with a radial one. Their component along any one axis makes up at most 79% of their squared length, with each direction of k weighted by its splitting squared. Rashba's pattern makes up 43% of the spins' squared length, with the same weights.", "The remaining notes are on the crystal's structure and ground state.", "The crystal lies 7 meV per atom above another structure of this formula, one from the Materials Project in space group P1 too but with its atoms arranged differently."]}, "run_times": {"this_property": ["r²SCAN+SOC single point with band energies (40 atoms, 3×3×3 k-mesh, with a search for the band edges over many further k-points): 4.9 min on 16 vCPUs (AMD EPYC)."]}}